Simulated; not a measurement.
{"formula": "Cs2Cd3Te4", "space_group": "Ibam", "property": "the band gap in LAK, TASK, mTASK or HLE17, semilocal stand-ins for a hybrid", "method": {"name": "a meta-GGA made for gaps, starting from the crystal as relaxed in r²SCAN+rVV10", "program": "VASP 6.6.1", "settings": {"functional": "TASK"}, "run_in": "TASK", "in_general": "Each meta-GGA is self-consistent on the ground state's structure and magnetic order, without spin–orbit coupling. In our tests against measured gaps, mean errors for s–p semiconductors and wide-gap insulators were: TASK +0.1 and −0.5 eV, mTASK +0.4 and +0.5, LAK −0.2 and −2.4, HLE17 −0.3 and −1.7, and r²SCAN −0.6 and −2.5. All were low for oxides with empty d shells, and TASK averaged −0.7 in oxides and fluorides. VASP gives the levels, and our own scripts find the band edges. Any check in GPAW calls Libxc through a wrapper of our own for LAK and HLE17, and makes some of its PAW files afresh."}, "values": {"band_gap_in_TASK_in_eV": 2.89, "excess_of_the_least_direct_gap_over_the_band_gap_in_TASK_in_eV": 0.15}, "structure": {"cell": {"a": 6.716, "b": 13.124, "c": 15.493}, "sites": [["Cs", "8j", 0.2309, 0.3779, 0], ["Cd", "4a", 0, 0, 0.25], ["Cd", "8g", 0, 0.2719, 0.25], ["Te", "16k", 0.2267, 0.8699, 0.3595]], "relaxed_in": "r²SCAN+rVV10", "starting_structure": "a measured one from the Crystallography Open Database"}, "notes_on_the_results": {"notes": ["Band gap in TASK, by VASP, on the structure that r²SCAN+rVV10 gave: 2.89 eV, indirect, from Γ to the zone-boundary point k = (0, 0, 1). The least direct gap is 3.04 eV, at the zone-boundary point k = (0, 0, 1). Here k is in the reciprocal axes of the conventional cell.", "Band gap in r²SCAN+rVV10 itself, by our DFT code in the ground state: 2.17 eV, direct, at Γ."]}, "run_times": {"this_calculation": ["VASP, TASK ground state and band-edge search (18 atoms, 24 k-points): 8.8 min on 16 vCPUs (AMD EPYC)."]}}